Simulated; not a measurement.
{"formula": "SrCaSi", "space_group": "Pnma", "property": "point defect", "of": {"defect": "La on Ca's site"}, "method": {"name": "HSE06 supercell at one k-point, with the atoms held where r²SCAN left them after a search in PBEsol, and corrected for its size", "program": "VASP 6.6.1, with our DFT code for the band gap and the permittivities, and pydefect 0.10.1 for the correction", "known_error": "Twenty donors' levels were 0.13 eV from measured ones on average, but the eight deeper than 0.1 eV were 0.3 off and the worst 1.2."}, "notes": ["Charges from +1 to −1 were calculated, in a supercell of 48 atoms whose images lie 12.2 Å apart. There, at one mean-value k-point, away from Γ, VASP relaxed ten defect structures with PBEsol, and then, with r²SCAN, the best at each charge that the defect held. A relaxation stops, often at its first step in the second functional, once it is predicted to gain under 4 meV more in the first or 8 meV in the second, and that gain is counted. One that runs out of steps may have up to 50 meV left. The size correction (after Kumagai and Oba) uses a static permittivity of 23 to 26 by axis.", "Only the nearest neighbours are listed, so longer bonds may be left out.", "A shallow level's depth isn't the hybrid's own, since the model takes its mass and permittivity from the study in r²SCAN."], "caution": "Some of these results are doubtful; see the notes after them.", "values": {"host_band_gap_eV": 0.86, "stable_charges": [1, 0], "further_charges_may_be_stable": true, "transition_levels": [{"charges": "+1/0", "above_valence_band_eV": 0.86, "below_conduction_band_eV": 0.0, "kind": "shallow donor"}]}, "structure": {"cell": {"a": 8.098, "b": 4.933, "c": 9.097}, "sites": [["Sr", "4c", 0.0222, 0.25, 0.1794], ["Ca", "4c", 0.1475, 0.25, 0.5744], ["Si", "4c", 0.2681, 0.25, 0.895]], "relaxed_in": "r²SCAN", "starting_structure": "a measured one from the Crystallography Open Database"}, "ground_state": {"method": "r²SCAN", "program": "our DFT code", "energy_above_hull_meV_per_atom": 0, "magnetic_order": "none"}, "notes_on_the_results": {"notes": ["VASP then ran HSE06 on two of the defect's structures and on the perfect cell, with the atoms held. Those are the states that were stable in r²SCAN or might become so, with any other spin that lay lowest in PBEsol but that neither of the two could hold, and the hybrid hasn't tested any other charge. The valence-band top is the perfect cell's highest level, moved by r²SCAN's step from its k-point to the true top, and the gap of 0.9 eV is HSE06's by our DFT code.", "As the Fermi level rises through the gap, the defect's charge goes from +1 to 0. (+1/0) is shallow: no deeper state of its electron was found, and a hydrogen-like model with a calculated band mass of 0.28 free-electron masses binds it by under 0.01 eV. No negative state was found to be stable in the gap.", "Counting from the valence-band top, the study from r²SCAN's energies, in the same gap, has (+1/0) shallow, under 0.01 eV from the conduction-band bottom by a hydrogen-like model.", "At a charge of +1, it has 4 Si at 3.03 Å, 2 Sr at 3.64 Å and 2 Ca at 3.77 Å, where Ca had 4 Si at 3.04 to 3.09 Å, 2 Sr at 3.60 Å and 2 Ca at 3.69 Å.", "Where La has a partly filled d or f shell, its levels are less sure, since its structures and spins come from semilocal functionals, and a hybrid too can misplace such a shell. At a charge of −1 the extra electrons spread widely from each of the search's usual starting structures that settled in PBEsol, whose conduction band lies too low. So four distorted starting structures were relaxed again at a k-point where that band lies 0.13 eV higher. None gave a settled structure with those electrons localised in the gap. A DX centre isn't ruled out.", "The remaining notes are on the crystal's structure and ground state.", "At its size, the gap in r²SCAN is typically 20 to 40% too narrow, by our tests, and can be under half the real one."]}, "run_times": {"this_property": ["Our DFT code, r²SCAN single point (12 atoms, 45 k-points): 8 s on 4 vCPUs (AMD EPYC).", "Our DFT code, HSE06 single point with band energies (12 atoms, 54 k-points, bands at 3 k-points): 2.5 min on 16 vCPUs (AMD EPYC).", "Our DFT code, r²SCAN single point with band energies (12 atoms, 54 k-points, bands at 4 k-points): 9 s on 4 vCPUs (AMD EPYC).", "Our DFT code, r²SCAN DFPT Γ-point phonons, permittivity and Born charges with their ground state (12 atoms, 108 k-points, 500-point k-mesh for the density and further k-points of its own for the field's response): 2.3 min on 16 vCPUs (AMD EPYC).", "pydefect, finite-size charge corrections, 10 runs: 2 s each on 4 vCPUs (AMD EPYC), summing to 20 s.", "Its runs, timed or not, include those on the perfect crystal, and the semilocal search for the defect's structures."]}}